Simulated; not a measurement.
{"formula": "SnS", "space_group": "Pnma", "property": "Seebeck coefficient against doping and temperature", "of": {"carriers": "holes"}, "method": {"name": "Boltzmann equation at a constant relaxation time, on HSE06's bands with spin–orbit coupling, as our own script fitted them to its levels and r²SCAN's", "program": "The DFT code and BoltzTraP2 26.3.1", "known_error": "In our tests on 16 doped crystals with gaps under 1 eV in r²SCAN, it missed 66 measured coefficients by 20 μV/K in the median, and nine in ten by under 70. Our checks add no k-points between the lines that a note describes, so a value can occasionally be off by several times what they show, above all where many bands cross near an edge, as in a supercell."}, "notes": ["Each mass is that of one parabolic band with as many holes and the same conductivity or Seebeck coefficient. Those are of the holes alone, and count the undoped crystal's own among them.", "The values without an axis are for grains of all orientations side by side.", "While one sign of carrier conducts, the coefficient depends on how the relaxation time changes with energy, and not on its length. The second set of values has scattering in proportion to the density of states, which in doped crystals missed measurements by more, nearly always falling short, and sometimes had the wrong sign.", "The highest power factor is sought among the dopings of 10¹⁷ to 10²¹ per cm³ that give the coefficient the carriers' own sign, and leave the Fermi level within 0.5 eV of the gap.", "Doping only moves the Fermi level in the static crystal's bands, which is crude at 10²¹ per cm³. Phonon drag and polarons are left out, and whether the crystal can be so doped or so heated isn't calculated.", "The remaining notes are on the crystal's structure and ground state.", "A crystal with this formula and space group has been made, but this one began from another, predicted structure, and needn't have the same arrangement of atoms."], "caution": "Some of these results are doubtful; see the notes after them.", "structure": {"cell": {"a": 8.415, "b": 3.935, "c": 5.91}, "sites": [["Sn", "4c", 0.119, 0.25, 0.1781], ["S", "4c", 0.1735, 0.25, 0.618]], "relaxed_in": "r²SCAN+rVV10", "starting_structure": "a calculated one from the Alexandria database"}, "values": {"net_doping_per_cm3": [1e+18, 1e+19, 1e+20, 1e+21], "seebeck_coefficient_microvolt_per_K": {"300 K": [401, 210, 73, 17], "600 K": [498, 305, 139, 36], "900 K": [302, 363, 188, 61]}, "seebeck_coefficient_with_scattering_by_density_of_states_microvolt_per_K": {"300 K": [350, 166, 18, -5], "600 K": [432, 241, 72, -5], "900 K": [91, 285, 116, 1]}, "seebeck_coefficient_by_axis_microvolt_per_K": {"a": {"300 K": [404, 214, 77, 20], "600 K": [504, 311, 146, 42], "900 K": [321, 372, 196, 65]}, "b": {"300 K": [402, 212, 74, 12], "600 K": [499, 306, 138, 29], "900 K": [416, 364, 184, 53]}, "c": {"300 K": [378, 188, 42, 29], "600 K": [455, 271, 109, 62], "900 K": [-192, 313, 171, 96]}}, "conductivity_over_relaxation_time_1e18_per_ohm_m_s": {"300 K": [0.11, 1.1, 9.5, 59], "600 K": [0.1, 0.99, 8.8, 57], "900 K": [0.14, 0.89, 8.1, 53]}, "conductivity_over_relaxation_time_by_axis_1e18_per_ohm_m_s": {"a": {"300 K": [0.12, 1.1, 10, 74], "600 K": [0.11, 1.1, 9.6, 71], "900 K": [0.15, 0.97, 9.1, 67]}, "b": {"300 K": [0.19, 1.9, 17, 93], "600 K": [0.17, 1.7, 15, 89], "900 K": [0.21, 1.5, 14, 84]}, "c": {"300 K": [0.031, 0.29, 1.7, 9.8], "600 K": [0.022, 0.21, 1.5, 9.7], "900 K": [0.054, 0.17, 1.3, 9.6]}}, "undoped_seebeck_coefficient_microvolt_per_K": {"300 K": -108, "600 K": -68, "900 K": -57}, "undoped_seebeck_coefficient_with_scattering_by_density_of_states_microvolt_per_K": {"300 K": -509, "600 K": -299, "900 K": -231}, "undoped_seebeck_coefficient_by_axis_microvolt_per_K": {"a": {"300 K": -106, "600 K": -52, "900 K": -36}, "b": {"300 K": 369, "600 K": 215, "900 K": 159}, "c": {"300 K": -867, "600 K": -544, "900 K": -428}}, "undoped_conductivity_over_relaxation_time_1e18_per_ohm_m_s": {"300 K": 4.7e-06, "600 K": 0.0075, "900 K": 0.11}, "undoped_conductivity_over_relaxation_time_by_axis_1e18_per_ohm_m_s": {"a": {"300 K": 4.8e-06, "600 K": 0.0078, "900 K": 0.12}, "b": {"300 K": 5.7e-06, "600 K": 0.0091, "900 K": 0.14}, "c": {"300 K": 3.6e-06, "600 K": 0.0057, "900 K": 0.087}}, "undoped_carriers_of_each_sign_per_cm3": {"300 K": 18000000000000.0, "600 K": 3.2e+16, "900 K": 5.4e+17}, "fermi_level_below_the_valence_band_top_eV": {"300 K": [-0.05, 0.01, 0.14, 0.49], "600 K": [-0.17, -0.04, 0.12, 0.48], "900 K": [-0.3, -0.13, 0.08, 0.45]}, "conductivity_mass_in_electron_masses": {"300 K": [0.25, 0.25, 0.3, 0.48], "600 K": [0.28, 0.28, 0.32, 0.5], "900 K": [0.32, 0.32, 0.35, 0.53]}, "seebeck_mass_in_electron_masses": {"300 K": [0.49, 0.49, 0.54, 0.55], "600 K": [0.53, 0.53, 0.59, 0.61], "900 K": [0.58, 0.58, 0.62, 0.69]}, "highest_power_factor_over_relaxation_time_1e10_W_per_m_K2_s": {"300 K": null, "600 K": 18, "900 K": 31}, "doping_at_that_power_factor_per_cm3": {"300 K": null, "600 K": 2e+20, "900 K": 2e+20}, "seebeck_coefficient_at_that_power_factor_microvolt_per_K": {"300 K": null, "600 K": 112, "900 K": 140}, "with_a_coefficient_of_at_least_100_microvolt_per_K": {"highest_power_factor_over_relaxation_time_1e10_W_per_m_K2_s": {"300 K": 5.6}, "doping_at_that_power_factor_per_cm3": {"300 K": 3e+19}, "seebeck_coefficient_at_that_power_factor_microvolt_per_K": {"300 K": 142}}, "gap_of_these_bands_eV": 0.66}, "ground_state": {"method": "r²SCAN+rVV10", "program": "dft", "energy_above_hull_meV_per_atom": 11, "magnetic_order": "none"}, "notes_on_the_results": {"notes": ["The bands are r²SCAN's, corrected by a fit to HSE06's own levels at 42 k-points. Near the edges the fit misses a point that is left out of it by about 1 meV, on average.", "The bands have a gap of 0.66 eV, against a gap of 0.47 eV in r²SCAN with spin–orbit coupling. HSE06 was made self-consistent on a thin k-mesh, which can widen a narrow gap by about 0.05 eV.", "Within 0.3 eV of their top, the valence bands have maxima at a point near k = (0, 0, 0.15) (2 valleys) and at the zone-boundary point k = (0, 0, 0.5) (one valley, 0.19 eV lower). Here k is in the reciprocal axes of the conventional cell. Valleys with a barrier of under 15 meV between them count as one. Where two bands cross, the interpolation can make the crossing look like a valley.", "The sums count the calculated bands' states within 1.2 eV of the band edges, with BoltzTraP2's limit on the Fermi function's argument (fd._FD_XMAX) set to 60. For the second set, our script finds the mean squared velocity at each energy in bins of 0.005 meV, on up to eight randomly shifted k-meshes.", "BoltzTraP2 interpolated the bands from 1,153 k-points that symmetry leaves distinct, and misses further points near the edges by about 1 meV. The crystal's lattice planes lie up to 8.4 Å apart, so each k-point near a band edge was put on a line of 12 across the zone, at right angles to those planes. As a check, the sums were repeated with lines of half as many, and with a Fourier series that is smoother from one line to the next, each time with other random shifts. That changes the given tables of Seebeck coefficients and conductivities by 5% or less, with a coefficient's size taken as at least 86 μV/K and at most 500. Any that it changes by over 5%, or doesn't give, is null, as is an axis's coefficient wherever its conductivity is. So is any mass or power factor that rests on one, or itself changes by over 10%, or whose best doping isn't settled.", "The undoped crystal's own electrons and holes change the coefficient by 10 μV/K or more up to 10¹⁸ per cm³ at 900 K, and the second set's often at heavier doping and lower temperature too. Those values hang on the gap, and on giving electrons and holes the same relaxation time.", "The undoped values hang on the gap, and the coefficient above all on the assumption that electrons and holes have the same relaxation time. At 300 and 600 K they hold only for a perfect crystal, since a real one's defects can outnumber so few carriers.", "The remaining notes are on the crystal's structure and ground state.", "The crystal lies 11 meV per atom above another structure of this formula, a measured one (COD 8104281) in space group Pnma too but with its atoms arranged differently.", "In r²SCAN+rVV10, a gap as narrow as this crystal's is often half the real one, or less."]}, "run_times": {"this_property": ["r²SCAN single point, 2 runs (8 atoms): 7 s (48 k-points) and 12 s (210 k-points) on 4 vCPUs (AMD EPYC).", "r²SCAN single point with band energies (8 atoms, 120 k-points, bands at 139 k-points): 9 s on 16 vCPUs (AMD EPYC).", "r²SCAN single point with band energies, 4 runs (8 atoms, 120 k-points): from 9 s (bands at 18 k-points) to 12 s (bands at 17 k-points) on 4 vCPUs (AMD EPYC), summing to 40 s.", "r²SCAN+SOC single point with band energies, 5 runs (8 atoms, 96 k-points): from 6 s (bands at 12 k-points) to 25 s (bands at 73 k-points) on 16 vCPUs, summing to 90 s.", "Gaussian-process model of a hybrid's correction to the bands, 3 runs: 1 s each on 4 vCPUs (AMD EPYC), summing to 3 s.", "HSE06+SOC single point with band energies, 2 runs (8 atoms, 45 k-points, light settings): 50 s (bands at 12 k-points) and 2.7 min (bands at 18 k-points) on 16 vCPUs.", "r²SCAN+SOC single point with band energies, 5 runs (8 atoms, 96 k-points): from 25 s to 53 s (both of those: bands at 158 k-points) on 16 vCPUs (Intel Xeon), summing to 3.8 min.", "BoltzTraP2, band interpolation and Boltzmann transport, 3 runs (8 atoms, 5 bands): from 18 s to 41 s (both of those: 1,153 irreducible k-points) on 4 vCPUs (AMD EPYC), summing to 95 s.", "BoltzTraP2, band interpolation and search for valleys (8 atoms, 5 bands, 366 irreducible k-points): 9 s on 4 vCPUs (AMD EPYC).", "Together these used 2.6 vCPU-hours."]}}